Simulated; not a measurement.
{"formula": "Ca2EuAsCl3", "space_group": "P4/mmm", "property": "orbital make-up of the electronic states", "method": {"name": "r²SCAN+rVV10, with Löwdin's projections of the states", "program": "our DFT code", "known_error": "In our tests on 61 crystals, our DFT code and VASP agreed within 0.05 eV on a centre and 1 point on a share nine times in ten, but another choice of orbitals often changes a share by 10 to 60% of itself, and typically moves a centre by 0.1 eV, or by 0.3 for an early metal's d and 0.7 for a metal's p."}, "notes": ["Our DFT code projects the states on free atoms' orbitals, made orthogonal by Löwdin's method, and our own script averages over energy, so counts and shares are approximate.", "A shell's centre is the mean energy of the middle 80% of its filled states, over all its element's atoms, and its marks are the means around their 10% and 90% points. Its count includes its share of the bonds, so a formally empty shell has one too.", "Energies are from the Fermi level, and states are counted down to −12 eV, or −17 for Eu 5d, As 4s, As 4p and Cl 3p. A shell may have gaps between its marks, so its centre is a mean and needn't be a level. Weight in a distant band can pull a mark far out, and the centre too.", "Densities of states are of both spins, and are converged to about 5%, except beside narrow peaks and in dips. Those at the Fermi level are averaged over about 0.1 eV, so beside a steep edge they take in its tail.", "The rest of the states lies in shells that aren't named, such as most elements' outer s, or in no orbital, as between the atoms. Most metals' empty p shells aren't projected on, so their neighbours' counts and shares take in part of that weight.", "The empty d shell of Ca is projected on for the shares, and not for the counts.", "The d shells of Ca and Eu are wide enough to take in part of the neighbours' states, so their weight in the filled states and at the Fermi level can be too high.", "These states are calculated without spin–orbit coupling, which would split Eu 4f.", "The remaining notes are on the crystal's structure and ground state.", "r²SCAN can make the volume of a compound of divalent Eu 5% too small."], "caution": "The crystal's structure or ground state is in some doubt; see the notes after the results.", "values": {"filled_shells": {"Eu 5d": {"electrons_per_atom": 1.3, "centre_eV": -4.88, "lower_mark_eV": null, "upper_mark_eV": -2.2}, "Eu 4f": {"electrons_per_atom": 6.9, "centre_eV": -0.27, "lower_mark_eV": -0.3, "upper_mark_eV": -0.2}, "As 4s": {"electrons_per_atom": 1.6, "centre_eV": -10.8, "lower_mark_eV": -11.0, "upper_mark_eV": -10.4}, "As 4p": {"electrons_per_atom": 4.7, "centre_eV": -2.67, "lower_mark_eV": -3.1, "upper_mark_eV": -2.0}, "Cl 3p": {"electrons_per_atom": 5.6, "centre_eV": -6.01, "lower_mark_eV": -6.6, "upper_mark_eV": -5.2}}, "states_at_the_fermi_level_per_eV_per_atom": 0.019, "mean_states_per_eV_per_atom_in_ranges_from_the_fermi_level": {"−1.5 to 0 eV": 0.67, "−0.3 to 0 eV": 2.42, "0 to 0.3 eV": 0.02, "0 to 1.5 eV": 0.2}, "shares_at_the_fermi_level_percent": {"Eu 4f": 90, "Ca 3d": 3, "As 4p": 3, "Eu 5d": 3, "Cl 3p": 1, "the rest": 1}, "states_at_the_fermi_level_per_eV_per_atom_of_its_element": {"Ca 3d": 0.002, "Eu 5d": 0.004, "Eu 4f": 0.12, "As 4s": 0.0, "As 4p": 0.004, "Cl 3p": 0.0}}, "structure": {"cell": {"a": 5.759, "c": 5.87}, "sites": [["Ca", "2e", 0, 0.5, 0.5], ["Eu", "1a", 0, 0, 0], ["As", "1b", 0, 0, 0.5], ["Cl", "1d", 0.5, 0.5, 0.5], ["Cl", "2f", 0, 0.5, 0]], "relaxed_in": "r²SCAN+rVV10", "starting_structure": "a calculated one from the Open Quantum Materials Database"}, "ground_state": {"method": "r²SCAN+rVV10", "program": "our DFT code", "energy_above_hull_meV_per_atom": 22, "magnetic_order": "ferromagnetic", "kind_of_order_is_decided_in_this_method": false}, "notes_on_the_results": {"notes": ["Part of Eu 5d lies far down, among the s bands, which pull its lower mark down to −9.3 eV, so that isn't given as a value.", "Within 1.5 eV of the Fermi level the density of states, per eV and atom and averaged over about 0.1 eV, is highest (4.65) at −0.25 eV. It stays above half of that from −0.38 to −0.18 eV. Unaveraged, it is under 0.002, as in a gap or a very light band, from about −1.23 to −0.37 eV.", "The remaining notes are on the crystal's structure and ground state.", "The magnetic order is undecided, since the lowest states are too close to rank with confidence.", "The gap depends on the order: in r²SCAN+rVV10 and on the same k-points, another state, with opposed spins and no net moment, has a gap of 0.25 eV.", "r²SCAN puts europium's filled 4f states too high, which often closes a gap, and then makes its magnetic order unreliable. In that functional the crystal's electrons nearly fill whole bands, so the real one may well be a semiconductor.", "r²SCAN+rVV10 can choose the wrong magnetic order in a metal."]}, "run_times": {"this_property": ["Our DFT code, r²SCAN+rVV10 single point with density of states, 2 runs (7 atoms, 6×6×6 k-mesh, 1,584-point k-mesh for the density of states, spin-polarised): 27 to 40 s each on 16 vCPUs (Intel Xeon).", "Of these, the runs added for the analysis of the shells (methods run: r²SCAN+rVV10) used 11 vCPU-minutes.", "Of these, the runs added for the analysis of the Fermi level (methods run: r²SCAN+rVV10) used 7.2 vCPU-minutes.", "A calculation may also rest on runs that weren't added for it."]}}